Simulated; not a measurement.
{"formula": "Ca4SiBr4", "space_group": "C2/m", "property": "relaxed structure and formation energy", "method": {"name": "r²SCAN+rVV10", "program": "dft"}, "notes": ["A learned potential took the relaxation's first steps, and DFT finished it. No distortion of lower symmetry was looked for, except any that an order of spins or orbitals brings, so the crystal may be unstable against one.", "The hull is built from a list of measured and predicted phases of these elements, in the same method. Most of those were relaxed by a learned potential and then loosely by DFT, which in a few left the potential's cell as it was.", "A label such as Ca1 counts that element's sites, in the structure's order.", "The formation energy is relative to fcc Ca, diamond Si and solid Br₂.", "Our list of phases has no other structure of this formula, so none was compared."], "caution": "Some of these results are doubtful; see the notes after them.", "structure": {"cell": {"a": 14.185, "b": 4.28, "c": 10.211, "beta": 119.26}, "sites": [["Ca", "4i", 0.1864, 0, 0.2833], ["Ca", "4i", 0.4153, 0, 0.0988], ["Si", "2a", 0, 0, 0], ["Br", "4i", 0.1972, 0, 0.7969], ["Br", "4i", 0.3856, 0, 0.5834]], "relaxed_in": "r²SCAN+rVV10", "before_relaxation": {"source": "a guess, made by putting other elements into another crystal's structure, and relaxing or resizing it with learned potentials", "space_group": "C2/m", "cell": {"a": 14.433, "b": 4.335, "c": 10.392, "beta": 119.97}, "sites": [["Ca", "4i", 0.19, 0, 0.2817], ["Ca", "4i", 0.4185, 0, 0.0995], ["Si", "2a", 0, 0, 0], ["Br", "4i", 0.2002, 0, 0.8046], ["Br", "4i", 0.3818, 0, 0.5894]]}}, "values": {"formation_energy_eV_per_atom": -1.728, "energy_above_hull_meV_per_atom": 0, "cohesive_energy_eV_per_atom": 3.91, "band_gap_eV": 0.59, "gap_is_direct": false, "least_direct_gap_eV": 0.69, "density_g_per_cm3": 3.12, "volume_Å3_per_atom": 30.05, "magnetic_order": "none", "dimensions_of_bonding": 3, "is_polar": false, "nearest_neighbours_Å": {"Ca–Si": 2.81, "Ca–Br": 2.97}, "neighbours": {"Ca1": "1 Si at 2.81 Å and 5 Br (2 at 2.97, 1 at 2.99 and 2 at 3.05 Å)", "Ca2": "2 Si at 2.87 Å and 4 Br (1 at 3.09, 1 at 3.12 and 2 at 3.15 Å)", "Si": "6 Ca (2 at 2.81 and 4 at 2.87 Å) [octahedron, angles 83 to 97°]", "Br1": "5 Ca (2 at 3.05, 1 at 3.12 and 2 at 3.15 Å)", "Br2": "4 Ca (2 at 2.97, 1 at 2.99 and 1 at 3.09 Å)"}, "shortest_distances_of_other_pairs_Å": {"Ca–Ca": 3.82}, "lowest_mixture_of_other_formulas": [{"formula": "CaBr2", "space_group": "R-3m", "share_of_atoms": 0.667, "formation_energy_eV_per_atom": -2.298, "structure_is_from": "Alexandria"}, {"formula": "Ca2Si", "space_group": "Pnma", "share_of_atoms": 0.333, "formation_energy_eV_per_atom": -0.555, "structure_is_from": "the Materials Project"}], "energy_above_that_mixture_meV_per_atom": -10}, "notes_on_the_results": {"notes": ["With a gap as narrow as this crystal's, r²SCAN+rVV10 can put the wrong valley lowest, as it does in Ge.", "Through its 5 Br, Ca1 shares edges with 5 Ca, and corners with 7 Ca (Ca–Br–Ca 82 to 177°). Through its 4 Br, Ca2 shares edges with 3 Ca, and corners with 9 Ca (Ca–Br–Ca 82 to 177°). That count leaves out Si.", "The CaBr₂ in the mixture lies 7 meV per atom below a measured form, which is in space group Pnnm (COD 4031227).", "No moments survive from a start with parallel spins.", "The band gap is indirect, from Γ to the zone-boundary point k = (1, 0, 0). The least direct gap lies at the zone-boundary point k = (1, 0, 0). Here k is in the reciprocal axes of the conventional cell.", "At its size, the gap in r²SCAN+rVV10 is typically 20 to 40% too narrow, by our tests, and can be under half the real one."], "on_the_method": {"known_error": "On compounds with a large volume per atom in our tests, it missed measured formation enthalpies by 0.06 eV per atom and volumes by 1.7% on average. Its competing phases and elements may have used any of our builds. Put on one zero, their energies agreed within 0.13 meV per atom in nine of ten, but about one magnetic run in fifty ended in another state."}}, "run_times": {"relaxation_and_ground_state": ["The learned potential PET-MAD, first guess at the structure, which DFT may not use (9 atoms): 13 s on 4 vCPUs (AMD EPYC).", "r²SCAN+rVV10 single point, 2 runs (9 atoms): 22 s (144 k-points) and 25 s (36 k-points, spin-polarised) on 4 vCPUs (Intel Xeon).", "r²SCAN+rVV10 relaxation (9 atoms, 81 k-points, 5 steps): 19 s on 16 vCPUs (Intel Xeon).", "r²SCAN+rVV10 single point with band energies, 2 runs (9 atoms, 108 k-points): 13 s (bands at 21 k-points) and 17 s (bands at 140 k-points) on 16 vCPUs (Intel Xeon).", "Together these used 17 vCPU-minutes."]}}